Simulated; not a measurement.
{"formula": "K2CrO4", "space_group": "Pnma", "property": "surface energy and band edges", "of": {"face": "(1 0 0)", "termination": "K, with 3 O at 0.26 Å, Cr at 0.82 Å and KO at 2.46 Å beneath it as cut"}, "method": {"name": "r²SCAN on a slab, with HSE06 for the band edges that are marked so", "program": "dft", "known_error": "In our tests on ten faces, ionisation energies were on average 0.4 eV off in HSE06 and 0.8 in r²SCAN, and up to 1.1 and 1.7 too low (MgO), and seven faces' affinities 0.3 and 0.4 eV off on average, and up to 0.9 and 1.2; the surface energy is untested."}, "notes": ["The band edges are the crystal's own, and leave out the face's states in the gap.", "The cut isn't flat, but goes round some atoms.", "The cut breaks 36.3 K–O (2.74 to 3.23 Å) bonds per nm², for the two new faces together.", "The slab is bare and stoichiometric. A learned potential (PET-OMat) chose its cut and starting positions, from which r²SCAN relaxed it, with its middle held. A reconstruction may have been missed.", "The remaining notes are on the crystal's structure and ground state.", "In a chromate or an alkali metal's vanadate, the gap in r²SCAN can be too wide, as four were by 15 to 23% in our tests."], "values": {"surface_energy_J_per_m2": 0.37, "ionisation_energy_eV": 6.61, "electron_affinity_eV": 3.27, "ionisation_energy_hse06_eV": 7.36, "electron_affinity_hse06_eV": 2.84, "gap_at_face_eV": 2.68, "filled_surface_states_above_valence_top_eV": 0.66, "tensile_surface_stress_averaged_over_directions_N_per_m": 0.2, "outer_atoms_move_out_from_slab_middle_A": {"K": 0.07}}, "structure": {"cell": {"a": 7.633, "b": 5.856, "c": 10.348}, "sites": [["K", "4c", 0.0128, 0.25, 0.198], ["K", "4c", 0.3364, 0.25, 0.9153], ["Cr", "4c", 0.2712, 0.25, 0.5781], ["O", "4c", 0.2001, 0.25, 0.4279], ["O", "4c", 0.4855, 0.25, 0.5813], ["O", "8d", 0.1959, 0.0214, 0.651]], "relaxed_in": "r²SCAN", "starting_structure": "a measured one from the Crystallography Open Database", "slab": {"atoms": 84, "thickness_A": 22.9, "surface_cell": {"a": 5.86, "b": 10.35, "gamma": 90.0}}}, "ground_state": {"method": "r²SCAN", "program": "dft", "energy_above_hull_meV_per_atom": 0, "magnetic_order": "none"}, "notes_on_the_results": {"notes": ["Another cut of this face gives 0.36 J/m²."]}, "run_times": {"this_property": ["The learned potential PET-OMat, first guess at the structure, which DFT may not use (28 atoms): 10 s on 4 vCPUs (Intel Xeon).", "The learned potential PET-OMat, screening and relaxations of candidate slabs, 3 runs (at most 128 atoms): from 2.1 min (1 face) to 13 min (13 faces) on 16 vCPUs, summing to 20 min.", "r²SCAN relaxation in a fixed cell (28 atoms, 9 k-points, cell with vacuum, 6 steps): 36 s on 4 vCPUs (AMD EPYC).", "r²SCAN single point, 3 runs (28 atoms): from 13 s (36 k-points) to 63 s (12 k-points, cell with vacuum) on 4 vCPUs, summing to 90 s.", "r²SCAN relaxation in a fixed cell, 7 runs (cell with vacuum): from 29 s (56 atoms, 6 k-points, 6 steps) to 55 s (84 atoms, 6 k-points, 6 steps) on 16 vCPUs, summing to 4.4 min.", "r²SCAN single point, 10 runs (cell with vacuum): from 13 s (56 atoms, 6 k-points) to 48 s (84 atoms, 8 k-points) on 16 vCPUs, summing to 4.1 min.", "r²SCAN single point, 2 runs (28 atoms): 25 s (6 k-points, cell with vacuum) and 28 s (32 k-points) on 4 vCPUs (AMD EPYC).", "r²SCAN single point with band energies, 4 runs (cell with vacuum): from 54 s (84 atoms, 6 k-points, bands at 14 k-points) to 89 s (84 atoms, 8 k-points, bands at 18 k-points) on 16 vCPUs, summing to 4.4 min.", "r²SCAN single point with band energies (28 atoms, 18 k-points, bands at 1 k-point): 14 s on 4 vCPUs (AMD EPYC).", "HSE06 single point with band energies (28 atoms, 18 k-points, bands at 1 k-point): 17 s on 16 vCPUs (AMD EPYC).", "HSE06 single point, 4 runs (cell with vacuum): from 38 s (28 atoms, 6 k-points) to 2.4 min (56 atoms, 6 k-points) on 16 vCPUs, summing to 5.9 min.", "Together these used 11 vCPU-hours.", "These runs were for 4 cuts of its faces together."]}}